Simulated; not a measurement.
{"formula": "Mn2Fe", "space_group": "P-62m", "property": "orbital make-up of the electronic states", "method": {"name": "r²SCAN, with Löwdin's projections of the states", "program": "our DFT code", "known_error": "In our tests on 61 crystals, our DFT code and VASP agreed within 0.05 eV on a centre and 1 point on a share nine times in ten, but another choice of orbitals often changes a share by 10 to 60% of itself, and typically moves a centre by 0.1 eV, or by 0.3 for an early metal's d and 0.7 for a metal's p."}, "notes": ["Our DFT code projects the states on free atoms' orbitals, made orthogonal by Löwdin's method, and our own script averages over energy, so counts and shares are approximate.", "A shell's centre is the mean energy of the middle 80% of its filled states, over all its element's atoms, and its marks are the means around their 10% and 90% points. Its count includes its share of the bonds, so a formally empty shell has one too.", "Energies are from the Fermi level, and states are counted down to −12 eV. A shell may have gaps between its marks, so its centre is a mean and needn't be a level. Weight in a distant band can pull a mark far out, and the centre too.", "Densities of states are of both spins, and are converged to about 5%, except beside narrow peaks and in dips. Those at the Fermi level are averaged over about 0.1 eV, so beside a steep edge they take in its tail.", "The rest of the states lies in shells that aren't named, such as most elements' outer s, or in no orbital, as between the atoms. Most metals' empty p shells aren't projected on, so their neighbours' counts and shares take in part of that weight.", "The remaining notes are on the crystal's structure and ground state.", "r²SCAN puts the magnetic metals Cr, Fe and Co too low in energy beside many of their compounds, so one that has been made can seem unstable, most of all where that element is among its competing phases.", "r²SCAN can give a metal moments that are too large, or that the real one lacks, and can choose the wrong order.", "r²SCAN's large moments on Mn made several metals' volumes over 5% too large in our tests."], "caution": "The crystal's structure or ground state is in some doubt; see the notes after the results.", "structure": {"cell": {"a": 7.42, "c": 2.626}, "sites": [["Mn", "3f", 0.3554, 0, 0], ["Mn", "3g", 0.6901, 0, 0.5], ["Fe", "1a", 0, 0, 0], ["Fe", "2d", "1/3", "2/3", 0.5]], "relaxed_in": "r²SCAN", "starting_structure": "a calculated one from the Alexandria database"}, "values": {"filled_shells": {"Mn 3d": {"electrons_per_atom": 5.7, "centre_eV": -2.13, "lower_mark_eV": -4.1, "upper_mark_eV": -0.8}, "Fe 3d": {"electrons_per_atom": 6.8, "centre_eV": -2.27, "lower_mark_eV": -4.1, "upper_mark_eV": -0.6}}, "states_at_the_fermi_level_per_eV_per_atom": 0.36, "mean_states_per_eV_per_atom_in_ranges_from_the_fermi_level": {"−1.5 to 0 eV": 1.6, "−0.3 to 0 eV": 0.62, "0 to 0.3 eV": 0.2, "0 to 1.5 eV": 0.69}, "shares_at_the_fermi_level_percent": {"Mn 3d": 33, "Fe 3d": 32, "the rest": 36}, "states_at_the_fermi_level_per_eV_per_atom_of_its_element": {"Mn 3d": 0.18, "Fe 3d": 0.34}}, "ground_state": {"method": "r²SCAN", "program": "our DFT code", "energy_above_hull_meV_per_atom": 151, "magnetic_order": "ferromagnetic"}, "notes_on_the_results": {"notes": ["Within 1.5 eV of the Fermi level the density of states, per eV and atom and averaged over about 0.1 eV, is highest (2.93) at −0.95 eV. It stays above half of that from −1.83 to −0.68 eV, which reaches beyond those 1.5 eV. Within 1.5 eV of the Fermi level it is lowest (0.16) at +0.30 eV.", "The remaining notes are on the crystal's structure and ground state.", "Another structure of this formula, one from Alexandria in space group I4/mmm, lies 100 meV per atom below the crystal."]}, "run_times": {"this_property": ["Our DFT code, r²SCAN single point with density of states (9 atoms, 468 k-points, 2,500-point k-mesh for the density of states, spin-polarised): 84 s on 16 vCPUs (Intel Xeon)."]}}